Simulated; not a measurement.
{"formula": "ScV3O9", "space_group": "C2/c", "property": "relaxed structure and formation energy", "method": {"name": "r²SCAN", "program": "dft", "known_error": "On oxides and halides in our tests, it missed measured formation enthalpies by 0.07 eV per atom and volumes by 1% on average. Its competing phases and elements may have used any of our builds. Put on one zero, their energies agreed within 0.13 meV per atom in nine of ten, but about one magnetic run in fifty ended in another state."}, "notes": ["A learned potential took the relaxation's first steps, and DFT finished it. No distortion of lower symmetry was looked for, except any that an order of spins or orbitals brings, so the crystal may be unstable against one.", "The hull is built from a list of measured and predicted phases of these elements, in the same method. Most of those were relaxed by a learned potential and then loosely by DFT, which in a few left the potential's cell as it was.", "In our tests the cohesive energies of 22 transition metals missed by 0.4 eV per atom on average, and a compound carries its elements' errors in proportion.", "A label such as V1 counts that element's sites, in the structure's order.", "The formation energy is relative to hcp Sc (ferromagnetic in r²SCAN, unlike the real metal; the moments lower that metal by about 40 meV per Sc atom), bcc V and O₂ molecules.", "Our list of phases has no other structure of this formula, so none was compared.", "In our tests on thirteen oxides of pentavalent V, the gap in r²SCAN was from 13% narrower than the measured one to 30% wider, and more often wider."], "values": {"formation_energy_eV_per_atom": -2.786, "energy_above_hull_meV_per_atom": 0, "cohesive_energy_eV_per_atom": 6.14, "band_gap_eV": 2.97, "gap_is_direct": false, "least_direct_gap_eV": 3.01, "density_g_per_cm3": 2.66, "volume_Å3_per_atom": 16.44, "magnetic_order": "none", "dimensions_of_bonding": 3, "is_polar": false, "nearest_neighbours_Å": {"V–O": 1.65, "Sc–O": 2.09}, "neighbours": {"Sc": "6 O (2 at 2.09, 2 at 2.10 and 2 at 2.11 Å) [ScO₆ octahedron]", "V1 and V2": "4 O at 1.65 to 1.77 Å [VO₄ tetrahedron]", "O1": "2 V at 1.76 Å (180° apart)", "O2": "2 V at 1.76 and 1.77 Å (152° apart)", "O3, O4 and O5": "1 V at 1.65 to 1.66 Å and 1 Sc at 2.09 to 2.11 Å (V–O–Sc 137 to 155°)"}, "shortest_distances_of_other_pairs_Å": {"V–V": 3.42, "Sc–V": 3.49}, "lowest_mixture_of_other_formulas": [{"formula": "V2O5", "space_group": "P4/n", "share_of_atoms": 0.538, "formation_energy_eV_per_atom": -2.478, "structure_is_from": "our own calculations"}, {"formula": "ScVO4", "space_group": "I4_1/amd", "share_of_atoms": 0.462, "formation_energy_eV_per_atom": -3.138, "structure_is_from": "the Materials Project"}], "energy_above_that_mixture_meV_per_atom": -3}, "structure": {"cell": {"a": 14.39, "b": 7.134, "c": 10.293, "beta": 125.99}, "sites": [["Sc", "4c", 0.25, 0.25, 0], ["V", "4e", 0, 0.4683, 0.25], ["V", "8f", 0.1172, 0.1023, 0.1774], ["O", "4a", 0, 0, 0], ["O", "8f", 0.0698, 0.3236, 0.1935], ["O", "8f", 0.0976, 0.3986, 0.9019], ["O", "8f", 0.1575, 0.0309, 0.8341], ["O", "8f", 0.2251, 0.1281, 0.1627]], "relaxed_in": "r²SCAN", "before_relaxation": {"source": "a calculated one from the Alexandria database", "space_group": "C2/c", "cell": {"a": 14.74, "b": 7.256, "c": 10.529, "beta": 126.21}, "sites": [["Sc", "4c", 0.25, 0.25, 0], ["V", "4e", 0, 0.4666, 0.25], ["V", "8f", 0.1173, 0.1019, 0.1766], ["O", "4a", 0, 0, 0], ["O", "8f", 0.0676, 0.3214, 0.1914], ["O", "8f", 0.0998, 0.3996, 0.8999], ["O", "8f", 0.1604, 0.0333, 0.8338], ["O", "8f", 0.2225, 0.1309, 0.1575]]}}, "notes_on_the_results": {"notes": ["Through its 6 O, Sc shares corners with 6 V. Through its 4 O, each V shares corners with 2 Sc and 2 V (V–O–V 152 to 180°).", "The V₂O₅ in the mixture lies 12 meV per atom below a measured form, which is in space group Pmmn (COD 2020756).", "No moments survive from a start with parallel spins.", "The band gap is indirect, from a point near k = (0, 0.36, 0) to Γ. The least direct gap lies at Γ. Here k is in the reciprocal axes of the conventional cell."]}, "run_times": {"relaxation_and_ground_state": ["The learned potential PET-OMat, first guess at the structure, which DFT may not use (26 atoms): 11 s on 4 vCPUs (AMD EPYC).", "r²SCAN single point, 2 runs (26 atoms): 8 s (24 k-points, spin-polarised) and 10 s (108 k-points) on 16 vCPUs (AMD EPYC).", "r²SCAN relaxation (26 atoms, 24 k-points, 6 steps): 9 s on 16 vCPUs (AMD EPYC).", "r²SCAN single point with band energies, 2 runs (26 atoms, 24 k-points): 8 s (bands at 18 k-points) and 12 s (bands at 73 k-points) on 16 vCPUs (AMD EPYC).", "Together these used 13 vCPU-minutes."]}}